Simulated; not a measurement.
{"formula": "CaAu2SnS4", "space_group": "I222", "property": "effective masses", "method": {"name": "r²SCAN+rVV10 without spin–orbit coupling or phonons, as the bare bands' conductivity masses, averaged over each edge's carriers at 300 K", "program": "The DFT code and BoltzTraP2 26.3.1", "known_error": "In our tests against HSE06 with spin–orbit coupling, r²SCAN's mean masses were 8% off for the electrons of 12 semiconductors and 13% off for the holes of nine, which were mostly too light."}, "notes": ["The layers lie in the ab plane.", "A carrier's mass is the harmonic mean over directions.", "The distance to the next band is the least at one k-point, among the states within 0.1 eV of the edge.", "Spin–orbit coupling on its heavy atoms can change the masses markedly.", "Coordinates of k are in the reciprocal axes of the conventional cell.", "The remaining notes are on the crystal's structure and ground state.", "The gap in r²SCAN+rVV10 is typically 20 to 30% too narrow, by our tests."], "values": {"electron_mass_mₑ": 0.45, "electron_masses_by_direction_mₑ": {"along b": 0.34, "along a": 0.35, "along c": 1.1}, "electron_mass_within_layers_mₑ": 0.35, "electron_density_of_states_mass_mₑ": 0.51, "effective_density_of_conduction_states_at_300_K_per_cm3": 9.1e+18, "conduction_bottom_at": "Γ", "distance_to_the_next_conduction_band_eV": 1.13, "hole_mass_mₑ": 0.66, "hole_masses_by_direction_mₑ": {"along b": 0.46, "along c": 0.54, "along a": 2.0}, "hole_mass_within_layers_mₑ": 0.75, "hole_density_of_states_mass_mₑ": 0.8, "effective_density_of_valence_states_at_300_K_per_cm3": 1.8e+19, "valence_top_at": "zone-boundary point k = (0, 0, 1)", "distance_to_the_next_valence_band_eV": 0.89}, "structure": {"cell": {"a": 6.436, "b": 7.096, "c": 8.528}, "sites": [["Ca", "2a", 0, 0, 0], ["Au", "4h", 0.5, 0.2819, 0], ["Sn", "2d", 0, 0.5, 0], ["S", "8k", 0.2091, 0.2891, 0.8404]], "relaxed_in": "r²SCAN+rVV10", "starting_structure": "a calculated one from the Alexandria database"}, "ground_state": {"method": "r²SCAN+rVV10", "program": "dft", "energy_above_hull_meV_per_atom": 90, "magnetic_order": "none"}, "run_times": {"this_property": ["r²SCAN+rVV10 single point with band energies, 2 runs (8 atoms, 48 k-points): 14 s (bands at 32 k-points) and 27 s (bands at 54 k-points) on 4 vCPUs (AMD EPYC).", "r²SCAN+rVV10 single point with band energies, 4 runs (8 atoms, 48 k-points): from 16 s (bands at 174 k-points) to 22 s (bands at 320 k-points) on 16 vCPUs (AMD EPYC), summing to 75 s.", "BoltzTraP2, band interpolation and Boltzmann transport (8 atoms, 2 bands, 352 irreducible k-points): 18 s on 4 vCPUs (Intel Xeon).", "Together these used 24 vCPU-minutes."]}}